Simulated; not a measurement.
{"formula": "Sn2(SO4)3", "space_group": "P-1", "property": "point defect", "of": {"defect": "F on O's site", "site": ["O", "2i", 0.3208, 0.3906, 0.8582]}, "method": {"name": "HSE06 supercell at one k-point, with the atoms held where r²SCAN+rVV10 left them after a search in PBEsol, and corrected for its size", "program": "VASP 6.6.1, with our DFT code for the band gap and the permittivities, and pydefect 0.10.1 for the correction"}, "notes": ["VASP then ran HSE06 on three of the defect's structures and on the perfect cell, with the atoms held. Those are the states that were stable in r²SCAN or might become so, and the hybrid hasn't tested any other charge. The valence-band top is the perfect cell's highest level, moved by r²SCAN's step from its k-point to the true top, and the gap of 4.6 eV is HSE06's by our DFT code. These values leave out spin–orbit coupling, which hardly changes the ground state's gap.", "Only the nearest neighbours are listed, so longer bonds may be left out.", "The remaining notes are on the crystal's structure and ground state.", "The gap in r²SCAN+rVV10 is typically 20 to 30% too narrow, by our tests."], "caution": "Some of these results are doubtful; see the notes after them.", "values": {"host_band_gap_eV": 4.62, "stable_charges": [1, -1], "transition_levels": [{"charges": "+1/-1", "above_valence_band_eV": 2.42, "below_conduction_band_eV": 2.2}]}, "structure": {"cell": {"a": 4.828, "b": 8.041, "c": 12.093, "alpha": 88.97, "beta": 86.57, "gamma": 73.51}, "sites": [["Sn", "1a", 0, 0, 0], ["Sn", "1b", 0, 0, 0.5], ["Sn", "2i", 0.2069, 0.4897, 0.2432], ["S", "2i", 0.1391, 0.8409, 0.7505], ["S", "2i", 0.3719, 0.289, 0.513], ["S", "2i", 0.3667, 0.2824, 0.9563], ["O", "2i", 0.0395, 0.6986, 0.7107], ["O", "2i", 0.0642, 0.0672, 0.157], ["O", "2i", 0.1186, 0.9751, 0.6612], ["O", "2i", 0.1901, 0.3638, 0.6081], ["O", "2i", 0.2048, 0.3621, 0.0552], ["O", "2i", 0.2842, 0.1395, 0.4661], ["O", "2i", 0.2966, 0.114, 0.9317], ["O", "2i", 0.3105, 0.7709, 0.0259], ["O", "2i", 0.3234, 0.7882, 0.4485], ["O", "2i", 0.3208, 0.3906, 0.8582], ["O", "2i", 0.3857, 0.4062, 0.4214], ["O", "2i", 0.4337, 0.7841, 0.7851]], "relaxed_in": "r²SCAN+rVV10", "starting_structure": "a calculated one from the Open Quantum Materials Database"}, "ground_state": {"method": "r²SCAN+rVV10", "program": "our DFT code", "energy_above_hull_meV_per_atom": 5, "magnetic_order": "none"}, "notes_on_the_results": {"notes": ["Charges from +1 to −1 were calculated, in a supercell of 102 atoms whose images lie 10.5 Å apart. There, at one mean-value k-point, away from Γ, VASP relaxed 13 defect structures with PBEsol, and then, with r²SCAN+rVV10, the best at each charge that the defect held. A relaxation stops, often at its first step in the second functional, once it is predicted to gain under 4 meV more in the first or 8 meV in the second, and that gain is counted. One that runs out of steps may have up to 50 meV left. The size correction (after Kumagai and Oba) uses a static permittivity of 7 to 23 by axis. Of three sites it is on the one that is lowest at a charge of +1, by 0.34 and 0.45 eV in PBEsol. Its other charges were started only there, and on another site its levels may differ. Of the twelve sites that O has, only three were calculated.", "As the Fermi level rises through the gap, the defect's charge goes from +1 to −1. (+1/−1) lies 2.42 eV above the valence-band top and 2.20 eV below the conduction-band bottom. It takes more than one electron at once (negative U), and there the charge 0 lies 0.78 eV higher.", "Counting from the valence-band top, the study from r²SCAN+rVV10's energies, in the same gap, has (+1/−1) at 2.24 eV.", "At a charge of +1, it has 1 S at 1.57 Å, where O had 1 S at 1.45 Å. At a charge of −1, it has 2 Sn at 2.18 to 2.23 Å and 2 O at 2.55 Å, where O had 1 S at 1.45 Å (of which 1 S is now 2.75 Å away), and lies 1.3 Å off the site.", "At a charge of −1, HSE06 leaves a force of 0.9 eV/Å, net of any in the perfect cell, on an atom, so that state might gain up to some tenths of an eV by relaxing.", "HSE06 often makes so wide a gap too narrow, by a few tenths of an eV or, in the widest, by over 2 eV, so levels may lie further from one edge or both than is given, and one just inside the true gap may be missed."], "on_the_method": {"known_error": "Twenty donors' levels were 0.13 eV from measured ones on average, but the eight deeper than 0.1 eV were 0.3 off and the worst 1.2."}}, "run_times": {"this_property": ["Our DFT code, r²SCAN single point, 2 runs (34 atoms): 9 s (24 k-points) and 26 s (96 k-points) on 16 vCPUs (AMD EPYC).", "Our DFT code, r²SCAN single point with band energies, 4 runs (34 atoms): from 18 s (48 k-points, bands at 4 k-points) to 66 s (24 k-points, bands at 74 k-points) on 16 vCPUs (AMD EPYC), summing to 2.2 min.", "Our DFT code, HSE06 single point with band energies (34 atoms, 16 k-points, bands at 5 k-points): 4.7 min on 16 vCPUs (AMD EPYC).", "Our DFT code, r²SCAN DFPT Γ-point phonons, permittivity and Born charges with their ground state (34 atoms, 24 k-points, further k-points of its own for the field's response): 2.3 min on 16 vCPUs (AMD EPYC).", "pydefect, finite-size charge corrections, 14 runs: 2 to 4 s each on 4 vCPUs, summing to 42 s.", "Its runs, timed or not, include those on the perfect crystal, and the semilocal search for the defect's structures."]}}